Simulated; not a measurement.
{"formula": "Sr2MgMoO6", "space_group": "I4/m", "property": "point defect", "of": {"defect": "Mg on Mo's site"}, "method": {"name": "HSE06 supercell at one k-point, with the atoms held where r²SCAN left them after a search in PBEsol, and corrected for its size", "program": "VASP 6.6.1, with our DFT code for the band gap and the permittivities, and pydefect 0.10.1 for the correction", "known_error": "This sort of defect wasn't checked systematically, but donors' levels deeper than 0.1 eV were 0.3 eV from measured ones on average, and anion vacancies' 0.5 eV."}, "notes": ["Charges from +4 to −4 were calculated, in a supercell of 60 atoms whose images lie 9.6 Å apart. There, at one mean-value k-point, away from Γ, VASP relaxed 41 defect structures with PBEsol, and then, with r²SCAN, the best at each charge that the defect held. A relaxation stops, often at its first step in the second functional, once it is predicted to gain under 4 meV more in the first or 8 meV in the second, and that gain is counted. One that runs out of steps may have up to 50 meV left. The size correction (after Kumagai and Oba) uses a static permittivity of 21 to 25 by axis.", "Each charge's spin was chosen at a k-point that splits degenerate levels, and in PBEsol unless another came close there, so a higher one may be the true one. Only the nearest neighbours are listed, so longer bonds may be left out.", "In such a compound of Mo, HSE06's gap may be too wide as well as too narrow, and the levels' depths err with it.", "The remaining notes are on the crystal's structure and ground state.", "A measured crystal that otherwise matches it is reported with a distortion to a lower symmetry, which the calculated one lacks.", "The gap in r²SCAN is typically 20 to 30% too narrow, by our tests."], "caution": "Some of these results are doubtful; see the notes after them.", "structure": {"cell": {"a": 5.559, "c": 7.96}, "sites": [["Sr", "4d", 0, 0.5, 0.25], ["Mg", "2a", 0, 0, 0], ["Mo", "2b", 0, 0, 0.5], ["O", "4e", 0, 0, 0.259], ["O", "8h", 0.2239, 0.2946, 0]], "relaxed_in": "r²SCAN", "starting_structure": "a calculated one from the Materials Project"}, "values": {"host_band_gap_eV": 3.54, "stable_charges": null, "transition_levels": [{"charges": "+1/-1", "above_valence_band_eV": null, "below_conduction_band_eV": null}, {"charges": "-1/-3", "above_valence_band_eV": 1.76, "below_conduction_band_eV": 1.79}, {"charges": "-3/-4", "above_valence_band_eV": 1.98, "below_conduction_band_eV": 1.56}]}, "ground_state": {"method": "r²SCAN", "program": "our DFT code", "energy_above_hull_meV_per_atom": 0, "magnetic_order": "none"}, "notes_on_the_results": {"notes": ["VASP then ran HSE06 on seven of the defect's structures and on the perfect cell, with the atoms held. Those are the states that were stable in r²SCAN or might become so, and the hybrid hasn't tested any other charge. The valence-band top is the perfect cell's highest level, moved by r²SCAN's step from its k-point to the true top, and the gap of 3.5 eV is HSE06's by our DFT code.", "The study in r²SCAN has these doubts. At a charge of +1, but for the move of the valence-band top to HSE06's, holes are bound hardly more deeply than in the perfect crystal, if at all, and may lie on the host. So that charge isn't counted. Whether a charge more positive than −1 is stable isn't known, since that turns on an energy that this method can't give. The hybrid ran only on its structures, so a level beside a charge of +1 isn't settled here either.", "As the Fermi level rises through the gap, the defect's charge seems to go from +1 to −1, then −3, then −4. (+1/−1) isn't settled, and came out 1.00 eV above the valence-band top and 2.54 eV below the conduction-band bottom. It takes more than one electron at once (negative U), and there the charge 0 lies 0.35 eV higher. (−1/−3) lies 1.76 eV above the valence-band top and 1.79 eV below the conduction-band bottom. It takes more than one electron at once (negative U), and there the charge −2 lies 0.37 eV higher. (−3/−4) lies 1.98 eV above the valence-band top and 1.56 eV below the conduction-band bottom.", "Counting from the valence-band top, the study from r²SCAN's energies, in the same gap, has (+1/−1) at 1.18 eV; (−1/−2) at 1.60 eV; (−2/−3) at 1.75 eV; (−3/−4) at 2.15 eV. Not all of that study's levels are settled.", "At a charge of −4, it has 6 O at 2.05 Å, where Mo had 6 O at 1.91 Å. At a charge of −3, with one unpaired electron and 86% of the atoms' spin on two O, it has 6 O at 2.00 to 2.05 Å, where Mo had 6 O at 1.91 Å. At a charge of −1, with one unpaired electron and 72% of the atoms' spin on two O, it has 6 O at 1.92 to 2.03 Å, where Mo had 6 O at 1.91 Å, and one O atom has moved 1.0 Å off its site, and two O have formed a bond of 1.51 Å. At a charge of +1, with three unpaired electrons and 84% of the atoms' spin on six O, it has 6 O at 1.91 to 2.06 Å, where Mo had 6 O at 1.91 Å, and one O atom has moved 1.0 Å off its site, and two O have formed a bond of 1.45 Å.", "At a charge of +1, HSE06 leaves a force of 1.5 eV/Å, net of any in the perfect cell, on an atom, so that state might gain up to some tenths of an eV by relaxing."]}, "run_times": {"this_property": ["Our DFT code, r²SCAN single point (10 atoms, 4×4×4 k-mesh): 7 s on 4 vCPUs (AMD EPYC).", "Our DFT code, HSE06 single point with band energies (10 atoms, 4×4×4 k-mesh, bands at 3 k-points): 27 s on 16 vCPUs (AMD EPYC).", "Our DFT code, r²SCAN single point with band energies (10 atoms, 6×6×6 k-mesh, bands at 4 k-points): 8 s on 4 vCPUs (AMD EPYC).", "Our DFT code, r²SCAN DFPT Γ-point phonons, permittivity and Born charges with their ground state (10 atoms, 5×5×5 k-mesh, further k-points of its own for the field's response): 13 s on 16 vCPUs (AMD EPYC).", "pydefect, finite-size charge corrections, 56 runs: 1 to 4 s each on 4 vCPUs, summing to 2.1 min.", "Its runs, timed or not, include those on the perfect crystal, and the semilocal search for the defect's structures."]}}